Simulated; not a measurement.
{"formula": "Ba2ScAlSe5", "space_group": "Cmc2_1", "property": "orbital make-up of the electronic states", "method": {"name": "r²SCAN+rVV10, with Löwdin's projections of the states", "program": "our DFT code", "known_error": "In our tests on 61 crystals, our DFT code and VASP agreed within 0.05 eV on a centre and 1 point on a share nine times in ten, but another choice of orbitals often changes a share by 10 to 60% of itself, and typically moves a centre by 0.1 eV, or by 0.3 for an early metal's d and 0.7 for a metal's p."}, "notes": ["Our DFT code projects the states on free atoms' orbitals, made orthogonal by Löwdin's method, and our own script averages over energy, so counts and shares are approximate.", "A shell's centre is the mean energy of the middle 80% of its filled states, over all its element's atoms, and its marks are the means around their 10% and 90% points. Its count includes its share of the bonds, so a formally empty shell has one too.", "Energies are from the valence-band top, and states are counted down to −17 eV. A shell may have gaps between its marks, so its centre is a mean and needn't be a level. Weight in a distant band can pull a mark far out, and the centre too.", "The shares of the highest filled and the lowest empty state are means over any states that are degenerate with them. Those within 0.3 eV can differ, since a flatter band nearby can outweigh that state.", "The rest of the states lies in shells that aren't named, such as most elements' outer s, or in no orbital, as between the atoms. Most metals' empty p shells aren't projected on, so their neighbours' counts and shares take in part of that weight.", "The empty d shell of Ba is projected on for the shares, and not for the counts.", "The d shells of Ba and Sc are wide enough to take in part of the neighbours' states, so their weight in the filled states can be too high.", "These states are calculated without spin–orbit coupling, which would split Ba 5p and Se 4p.", "The remaining notes are on the crystal's structure and ground state.", "The gap in r²SCAN+rVV10 is typically 20 to 30% too narrow, by our tests."], "values": {"filled_shells": {"Ba 5p": {"electrons_per_atom": 6.0, "centre_eV": -12.11, "lower_mark_eV": -12.9, "upper_mark_eV": -11.0}, "Sc 3d": {"electrons_per_atom": 1.6, "centre_eV": null, "lower_mark_eV": null, "upper_mark_eV": -0.8}, "Al 3p": {"electrons_per_atom": 1.7, "centre_eV": null, "lower_mark_eV": null, "upper_mark_eV": -1.9}, "Se 4p": {"electrons_per_atom": 5.0, "centre_eV": -1.7, "lower_mark_eV": -3.6, "upper_mark_eV": -0.5}}, "shares_within_0.3_eV_of_the_valence_band_top_percent": {"Se 4p": 90, "Ba 5d": 4, "Sc 3d": 3, "the rest": 3}, "shares_within_0.3_eV_of_the_conduction_band_bottom_percent": {"Sc 3d": 60, "Ba 5d": 27, "Se 4p": 5, "Al 3p": 1, "the rest": 8}, "shares_of_the_highest_filled_state_percent": {"Se 4p": 93, "Sc 3d": 2, "Ba 5d": 2, "the rest": 2}, "shares_of_the_lowest_empty_state_percent": {"Sc 3d": 52, "Ba 5d": 38, "Se 4p": 3, "Al 3p": 1, "the rest": 7}}, "structure": {"cell": {"a": 4.107, "b": 18.557, "c": 13.191}, "sites": [["Ba", "4a", 0, 0.1207, 0], ["Ba", "4a", 0, 0.1304, 0.3662], ["Sc", "4a", 0, 0.2075, 0.661], ["Al", "4a", 0, 0.4378, 0.2542], ["Se", "4a", 0, 0.0498, 0.6521], ["Se", "4a", 0, 0.2955, 0.0291], ["Se", "4a", 0, 0.3124, 0.306], ["Se", "4a", 0, 0.3462, 0.6806], ["Se", "4a", 0, 0.5, 0.4079]], "relaxed_in": "r²SCAN+rVV10", "starting_structure": "a calculated one from the Alexandria database"}, "ground_state": {"method": "r²SCAN+rVV10", "program": "our DFT code", "energy_above_hull_meV_per_atom": 9, "magnetic_order": "none"}, "notes_on_the_results": {"notes": ["Part of Sc 3d lies far down, among the s bands, which pull its lower mark down to −7.7 eV, and can pull its centre too, which comes out at −1.91 eV, so neither is given as a value.", "Part of Al 3p lies far down, among the s bands, which pull its lower mark down to −12.7 eV, and can pull its centre too, which comes out at −5.80 eV, so neither is given as a value.", "The highest energy at which Ba 5p holds most of the states is −11.75 eV, and the next band begins 0.05 eV above that."]}, "run_times": {"this_property": ["Our DFT code, r²SCAN+rVV10 single point with density of states, 2 runs (18 atoms, 108 k-points, 980-point k-mesh for the density of states): 2.4 to 3.0 min each on 16 vCPUs (AMD EPYC).", "Of these, the runs added for the analysis of the shells (methods run: r²SCAN+rVV10) used 49 vCPU-minutes.", "Of these, the runs added for the analysis of the band edges (methods run: r²SCAN+rVV10) used 39 vCPU-minutes.", "A calculation may also rest on runs that weren't added for it."]}}